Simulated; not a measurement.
{"formula": "Sr2Au2Ge", "space_group": "C2/m", "property": "optical response and colour of a metal", "method": {"name": "r²SCAN", "program": "dft", "known_error": "In our tests on 21 metals, its reflectance near 633 nm missed the measured one by 4 percentage points in the median, but by 19 to 28 in copper, TiN and AuAl₂, and in an earlier test by 38 in VN."}, "notes": ["The spectrum is that of independent particles, without local fields or spin–orbit coupling. The free electrons' damping isn't calculated, but taken as 0.1 eV. The transitions between bands are smeared by 0.1 eV, and their lifetimes, which would smooth peaks and dips, are left out.", "A reflectance is a flat surface's at normal incidence, and the colour is that of its mirror reflection in daylight. They and ε are means over polarisations. The film is free-standing and has that mean ε, and the sunlight is AM1.5G. The sphere is far smaller than the wavelength, and a value for a range is a mean over photon energy.", "r²SCAN puts the filled d bands of Au too high, so any transitions from them begin too low, in a true metal by some tenths of an eV.", "The lowest plasmon is taken as the first energy at which ε₁ rises through zero with an ε₂ under 2, or under 5 if that zero is sharp. The strongest peak of energy loss can lie far higher."], "values": {"unscreened_plasma_energy_of_free_electrons_eV": 2.4, "least_unscreened_plasma_energy_over_polarisations_eV": 1.2, "polarisation_of_plasmon_and_onset": "in the direction in which the crystal conducts best", "lowest_plasmon_eV": 3.41, "interband_onset_eV": null, "width_of_clear_window_above_plasmon_eV": 0.0, "reflectance_percent": {"450 nm": 44, "550 nm": 51, "633 nm": 53, "650 nm": 55}, "permittivity_at_633_nm": {"ε1": -3.7, "ε2": 12}, "interband_ε2": {"0.5 eV": 36, "0.75 eV": 36, "1 eV": 29, "1.25 eV": 27, "1.5 eV": 22, "2 eV": 12, "3 eV": 5.7, "5 eV": 4.5}, "plasmonic_quality_−ε1/ε2_at_633_nm": 0.31, "colour_CIELAB": {"L*": 77, "a*": -1, "b*": 7, "C*": 7}, "sunlight_absorbed_by_an_opaque_piece_percent": 46, "daylight_through_a_10_nm_film_percent": 38, "width_of_hyperbolic_range_eV": 0.0, "absorption_of_a_small_sphere_in_water_um2_per_um3": {"400 to 700 nm": 29, "700 to 1350 nm": 5.7}, "mean_interband_ε2_from_800_to_2500_nm": 30}, "structure": {"cell": {"a": 11.586, "b": 4.428, "c": 11.834, "beta": 115.45}, "sites": [["Sr", "4i", 0.0968, 0, 0.3977], ["Sr", "4i", 0.3043, 0, 0.8661], ["Au", "4i", 0.0377, 0, 0.9043], ["Au", "4i", 0.3744, 0, 0.3817], ["Ge", "4i", 0.4325, 0, 0.1841]], "relaxed_in": "r²SCAN", "starting_structure": "a calculated one from the Alexandria database"}, "ground_state": {"method": "r²SCAN", "program": "dft", "energy_above_hull_meV_per_atom": 41, "magnetic_order": "none"}, "notes_on_the_results": {"notes": ["The free electrons' plasma energy is 2.40 eV (3.2 along b, 2.3 at 5° from c and 1.2 nearly perpendicular to the bc plane). The plasmon is given for light polarised in the direction in which the crystal conducts best. That polarisation's ε₁ first rises through zero at 0.94 eV, but with an ε₂ of 30 that is too damped to count as a plasmon. The lowest zero that is sharp, or has little loss, is the plasmon at 3.41 eV.", "Up to 8 eV, the mean ε₂ of the transitions between bands has a local peak of 6.3 at 3.9 eV. For light polarised in the direction in which the crystal conducts best, the ε₂ of the transitions between bands is already over 1 at 0.3 eV, the lowest energy that is looked at, so no onset is given. It is over 1 at the plasmon, so no clear window, in which it would stay under 1, opens there.", "At 633 nm, by axis, ε is −9.4 + 11i at 5° from c, −4.1 + 13i along b and 2.4 + 11i nearly perpendicular to the bc plane. Depending on the polarisation, the reflectance runs from 41 to 65%, a contrast of 23 points by the unrounded values.", "Between 0.5 and 5 eV, a small sphere of it in water absorbs with its most prominent peak at 3.18 eV, where its cross-section for each volume is 55 μm² per μm³ and ε is −2.3 + 3.8i for the polarisation that absorbs most. The sphere's plasmon needs ε₁ near −3.5 and a small ε₂.", "From 0.3 eV, the lowest energy that is looked at, to 3.46 eV, ε₁ is negative for one polarisation and positive for another, and that is the widest of several such stretches. But to count as hyperbolic it has to be larger in size than ε₂ in both, and no such range is 0.05 eV wide. Within that stretch it comes nearest at 0.36 eV, where ε is −37 + 47i along b and 18 + 24i nearly perpendicular to the bc plane."]}, "run_times": {"this_property": ["r²SCAN single point with independent-particle optics (10 atoms, 240 k-points, 169 bands, k·p interpolation between the k-points): 85 s on 16 vCPUs (AMD EPYC)."]}}